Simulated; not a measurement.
{"formula": "CsRbSnSe3", "space_group": "C2/m", "property": "band gap", "method": {"name": "HSE06, without phonons or spin–orbit coupling, but for the values that name the coupling", "program": "dft", "known_error": "In our tests on 150 semiconductors to which it gave 1 to 4 eV, HSE06 missed the measured gap by 0.3 eV on average, and was up to about 1 eV too narrow in ionic ones."}, "notes": ["The change that spin–orbit coupling makes to the gap is from HSE06 made self-consistent with it.", "In our tests on 16 gaps under 4 eV, HSE06 with the coupling was 0.2 eV narrower than measured on average, and it can be 1 eV narrower in an ionic crystal.", "Coordinates of k are in the reciprocal axes of the conventional cell."], "values": {"band_gap_eV": 2.69, "gap_type": "indirect, but nearly direct", "valence_top_at": "Γ", "conduction_bottom_at": "zone-boundary point k = (1, 0, −0.5)", "least_direct_gap_eV": 2.71, "least_direct_gap_at": "Γ", "band_gap_with_spin_orbit_eV": 2.63, "least_direct_gap_with_spin_orbit_eV": 2.65}, "structure": {"cell": {"a": 14.481, "b": 7.34, "c": 10.437, "beta": 125.83}, "sites": [["Cs", "4i", 0.1926, 0, 0.822], ["Rb", "4i", 0.4141, 0, 0.6332], ["Sn", "4i", 0.1264, 0, 0.1947], ["Se", "4g", 0, 0.262, 0], ["Se", "4i", 0.119, 0, 0.425], ["Se", "4i", 0.3144, 0, 0.2416]], "relaxed_in": "r²SCAN+rVV10", "starting_structure": "a calculated one, made by putting other elements into a structure from the Materials Project or the Crystallography Open Database and relaxing it with the learned potential PET-OMat"}, "ground_state": {"method": "r²SCAN+rVV10", "program": "dft", "energy_above_hull_meV_per_atom": 0, "band_gap_eV": 2.14, "band_gap_with_spin_orbit_eV": 2.09, "magnetic_order": "none"}, "run_times": {"this_property": ["HSE06 single point with band energies (12 atoms, 3×3×3 k-mesh, bands at 5 k-points): 39 s on 16 vCPUs (Intel Xeon).", "HSE06 single point (12 atoms, 12 k-points): 16 s on 16 vCPUs (Intel Xeon).", "HSE06+SOC single point (12 atoms, 12 k-points): 79 s on 16 vCPUs (Intel Xeon).", "Together these used 36 vCPU-minutes."]}}